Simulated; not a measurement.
{"formula": "Pd3Au2Ga8", "space_group": "Cmmm", "property": "relaxed structure and formation energy", "method": {"name": "r²SCAN", "program": "dft", "known_error": "On alloys and other crystals with few anions or none in our tests, it missed measured formation enthalpies by 0.05 eV per atom and volumes by 1.5% on average. Its competing phases and elements may have used any of our builds. Put on one zero, their energies agreed within 0.13 meV per atom in nine of ten, but about one magnetic run in fifty ended in another state."}, "notes": ["A learned potential took the relaxation's first steps, and DFT finished it. No distortion of lower symmetry was looked for, except any that an order of spins or orbitals brings, so the crystal may be unstable against one.", "The values with spin–orbit coupling rest on a further run, with no atom moved. All the others leave it out.", "The hull is built from a list of measured and predicted phases of these elements, in the same method. Most of those were relaxed by a learned potential and then loosely by DFT, which in a few left the potential's cell as it was.", "In our tests the cohesive energies of 22 transition metals missed by 0.4 eV per atom on average, and a compound carries its elements' errors in proportion.", "The states at the Fermi level are averaged over about 0.1 eV.", "A label such as Pd1 counts that element's sites, in the structure's order.", "The formation energy is relative to fcc Pd (ferromagnetic in r²SCAN, unlike the real metal; the moments lower that metal by about 10 meV per Pd atom), fcc Au and α-Ga.", "Our list of phases has no other structure of this formula, so none was compared."], "values": {"formation_energy_eV_per_atom": -0.355, "energy_above_hull_meV_per_atom": 56, "cohesive_energy_eV_per_atom": 3.58, "band_gap_eV": 0.0, "states_at_fermi_level_per_eV_per_atom": 0.29, "unenhanced_sommerfeld_coefficient_mJ_per_K2_per_mol_of_atoms": 0.67, "density_g_per_cm3": 9.38, "volume_Å3_per_atom": 17.31, "magnetic_order": "none", "formation_energy_with_spin_orbit_eV_per_atom": -0.364, "band_gap_with_spin_orbit_eV": 0.0, "states_at_fermi_level_with_spin_orbit_per_eV_per_atom": 0.29, "dimensions_of_bonding": 3, "is_polar": false, "nearest_neighbours_Å": {"Au–Ga": 2.57, "Pd–Ga": 2.6}, "neighbours": {"Pd1": "8 Ga (4 at 2.66 and 4 at 2.68 Å) and 4 Pd at 2.97 Å", "Pd2": "8 Ga (2 at 2.60, 4 at 2.62 and 2 at 2.65 Å) and 2 Pd at 2.97 Å", "Au": "8 Ga at 2.57 to 2.73 Å [cube]", "Ga1": "2 Au at 2.62 Å, 4 Pd (2 at 2.65 and 2 at 2.68 Å) and 5 Ga (4 at 3.04 and 1 at 3.17 Å)", "Ga2": "2 Pd at 2.60 Å, 2 Au at 2.67 Å and 6 Ga (1 at 2.87, 4 at 2.97 and 1 at 3.17 Å)", "Ga3": "2 Au at 2.57 and 2.73 Å, 3 Pd (2 at 2.62 and 1 at 2.66 Å) and 6 Ga at 2.97 to 3.18 Å"}, "shortest_distances_of_other_pairs_Å": {"Pd–Au": 3.19}, "lowest_mixture_of_other_formulas": [{"formula": "PdAu2Ga6", "space_group": "Immm", "share_of_atoms": 0.692, "formation_energy_eV_per_atom": -0.303, "structure_is_by_analogy": true}, {"formula": "PdGa", "space_group": "P2_13", "share_of_atoms": 0.308, "formation_energy_eV_per_atom": -0.656, "structure_is_from": "the Materials Project"}], "energy_above_that_mixture_meV_per_atom": 56}, "structure": {"cell": {"a": 8.501, "b": 12.487, "c": 4.239}, "sites": [["Pd", "2a", 0, 0, 0], ["Pd", "4h", 0.2451, 0, 0.5], ["Au", "4i", 0, 0.2553, 0], ["Ga", "4j", 0, 0.1315, 0.5], ["Ga", "4j", 0, 0.3853, 0.5], ["Ga", "8p", 0.2442, 0.3771, 0]], "relaxed_in": "r²SCAN", "before_relaxation": {"source": "a calculated one from the Alexandria database", "space_group": "Cmmm", "cell": {"a": 8.587, "b": 12.743, "c": 4.287}, "sites": [["Pd", "2a", 0, 0, 0], ["Pd", "4h", 0.2429, 0, 0.5], ["Au", "4i", 0, 0.2569, 0], ["Ga", "4j", 0, 0.1318, 0.5], ["Ga", "4j", 0, 0.3868, 0.5], ["Ga", "8p", 0.2457, 0.3769, 0]]}}, "notes_on_the_results": {"notes": ["No lower state came from starting with parallel spins."]}, "run_times": {"relaxation_and_ground_state": ["The learned potential PET-MAD, first guess at the structure, which DFT may not use (13 atoms): 17 s on 4 vCPUs (AMD EPYC).", "r²SCAN single point, 4 runs (13 atoms): from 29 s (144 k-points, light settings) to 52 s (144 k-points, spin-polarised, light settings) on 4 vCPUs (Intel Xeon), summing to 2.6 min.", "r²SCAN single point (13 atoms, 384 k-points): 9 s on 16 vCPUs (AMD EPYC).", "r²SCAN relaxation (13 atoms, 180 k-points, 5 steps): 12 s on 16 vCPUs (AMD EPYC).", "r²SCAN single point with band energies (13 atoms, 224 k-points, bands at 168 k-points): 14 s on 16 vCPUs (AMD EPYC).", "r²SCAN single point with density of states (13 atoms, 105 k-points, 840-point k-mesh for the density of states): 11 s on 16 vCPUs (AMD EPYC).", "r²SCAN+SOC single point with density of states (13 atoms, 105 k-points, 840-point k-mesh for the density of states): 33 s on 16 vCPUs (AMD EPYC).", "Together these used 33 vCPU-minutes."]}}